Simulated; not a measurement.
{"formula": "Y2AgS", "space_group": "Cmcm", "property": "electric field gradients and quadrupole couplings", "method": {"name": "r²SCAN", "program": "dft", "known_error": "In our tests on 74 crystals, 83 quadrupole couplings of various elements lay typically 10% from the measured ones, and within 25% four times in five, though small ones can be far off."}, "notes": ["The gradients are for atoms at rest. Vzz is the tensor's principal value of largest size. A coupling is the size of eQVzz/h, for the isotope's tabulated quadrupole moment Q (Stone, IAEA, INDC(NDS)-0833, 2021). A site's number counts its element's sites in the structure's order."], "caution": "Some of these results are doubtful; see the notes after them.", "structure": {"cell": {"a": 3.964, "b": 23.057, "c": 4.04}, "sites": [["Y", "4c", 0, 0.0751, 0.25], ["Y", "4c", 0, 0.312, 0.25], ["Ag", "4c", 0, 0.4577, 0.25], ["S", "4c", 0, 0.1938, 0.25]], "relaxed_in": "r²SCAN", "starting_structure": "a calculated one from the Alexandria database"}, "values": {"sites": {"Y1": {"Vzz_1e21_V_per_m2": -0.5, "asymmetry": 0.12}, "Y2": {"Vzz_1e21_V_per_m2": -5.36, "asymmetry": 0.02}, "Ag": {"Vzz_1e21_V_per_m2": -14.3, "asymmetry": 0.24}, "S": {"Vzz_1e21_V_per_m2": -1.97, "asymmetry": 0.23, "Vzz_axis": "along b (towards a neighbouring Y)", "isotope": "33S", "quadrupole_coupling_size_MHz": 3.31, "highest_NQR_line_MHz": 1.67}}}, "ground_state": {"method": "r²SCAN", "program": "dft", "energy_above_hull_meV_per_atom": 4, "magnetic_order": "none"}, "notes_on_the_results": {"notes": ["By Löwdin's projections, S's p orbital along the axis of Vzz holds 1.60 electrons, and the two across it 1.58 each on average. These counts move charge from anions to cations, so they compare only between sites with like neighbours, and to about 0.03 electron. In our tests an imbalance of under 0.2 electron followed the gradient poorly.", "At Y1, Y2 and Ag, a coarser mesh of k-points may change the gradient by up to a quarter, or by 0.04 × 10²¹ V/m² where it is small."]}, "run_times": {"this_property": ["r²SCAN single point with electric field gradients, 2 runs (8 atoms): 12 s (1,404 k-points) and 19 s (2,520 k-points) on 16 vCPUs (AMD EPYC).", "r²SCAN single point (8 atoms, 560 k-points): 19 s on 4 vCPUs (AMD EPYC).", "Together these used 9.5 vCPU-minutes."]}}